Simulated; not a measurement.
{"formula": "NdOCl", "space_group": "P4/nmm", "property": "point defect", "of": {"defect": "O vacancy"}, "method": {"name": "DD-RSH-CAM supercell at one k-point, with the atoms held where r²SCAN left them after a search in PBEsol, and corrected for its size", "program": "VASP 6.6.1, with our DFT code for the band gap and the permittivities, and pydefect 0.10.1 for the correction", "known_error": "Seven anion vacancies' levels were 0.2 eV from measured ones on average."}, "notes": ["Charges from +2 to 0 were calculated, in a supercell of 48 atoms whose images lie 10.6 Å apart. There, at one mean-value k-point, away from Γ, VASP relaxed six defect structures with PBEsol, and then, with r²SCAN, the best at each charge that the defect held. A relaxation stops, often at its first step in the second functional, once it is predicted to gain under 4 meV more in the first or 8 meV in the second, and that gain is counted. One that runs out of steps may have up to 50 meV left. The size correction (after Kumagai and Oba) uses a static permittivity of 10.1 to 15.4 by axis.", "In our tests on nine oxides of Zn, Cd or main-group metals, DD-RSH-CAM's gap was always wider than the measured one, by 0.7 eV on average. So this gap may be too wide, and levels may lie nearer one edge or both than is given.", "The remaining notes are on the crystal's structure and ground state.", "Nd is calculated as trivalent, with its 4f electrons held in the core, so their moment and levels are left out. Its PAW file is pslibrary's, regenerated with an added f projector that was set by agreement with VASP.", "The gap in r²SCAN is usually too narrow, but the 4f levels that are left out, above all Pr's and Tb's, can really lie inside a wide gap, and make the real one narrower still."], "caution": "Some of these results are doubtful; see the notes after them.", "values": {"host_band_gap_eV": 7.24, "stable_charges": [2, 1, 0], "further_charges_may_be_stable": true, "transition_levels": [{"charges": "+2/+1", "above_valence_band_eV": 3.95, "below_conduction_band_eV": 3.29}, {"charges": "+1/0", "above_valence_band_eV": 4.91, "below_conduction_band_eV": 2.33}]}, "structure": {"origin_choice": 2, "cell": {"a": 4.051, "c": 6.805}, "sites": [["Nd", "2c", 0.25, 0.25, 0.1739], ["O", "2a", 0.75, 0.25, 0], ["Cl", "2c", 0.25, 0.25, 0.6284]], "relaxed_in": "r²SCAN", "starting_structure": "a measured one from the Crystallography Open Database"}, "ground_state": {"method": "r²SCAN", "program": "our DFT code", "energy_above_hull_meV_per_atom": 0, "magnetic_order_without_4f_moments": "none"}, "notes_on_the_results": {"notes": ["VASP then ran DD-RSH-CAM on three of the defect's structures and on the perfect cell, with the atoms held. Those are the states that were stable in r²SCAN or might become so, and the hybrid hasn't tested any other charge. The valence-band top is the perfect cell's highest level, moved by r²SCAN's step from its k-point to the true top, and the gap of 7.2 eV is DD-RSH-CAM's by our DFT code. The 4f electrons of Nd are held in the core, so any band edge, level or trapping that they would bring is left out. DD-RSH-CAM's share of exact exchange falls from 100% at short range to 25% at long range, which is the inverse of the crystal's electronic permittivity, and is half way between at 0.4 Å.", "As the Fermi level rises through the gap, the defect's charge goes from +2 to +1, then 0. (+2/+1) lies 3.95 eV above the valence-band top and 3.29 eV below the conduction-band bottom. (+1/0) lies 4.91 eV above the valence-band top and 2.33 eV below the conduction-band bottom. No negative state was found to be stable in the gap.", "Counting from the valence-band top, the study from r²SCAN's energies, in HSE06's gap of 6.1 eV, has (+2/+1) at 3.20 eV; (+1/0) at 4.20 eV. That puts (+2/+1) 2.87 eV and (+1/0) 1.87 eV below HSE06's conduction-band bottom.", "At a charge of +2, its 4 nearest Nd (at first 2.35 Å away) move about 0.25 Å outwards. At a charge of +1, with one unpaired electron and 89% of the atoms' spin on four Nd, its 4 nearest Nd (at first 2.35 Å away) move about 0.1 Å outwards. At a charge of 0, its 4 nearest Nd (at first 2.35 Å away) move about 0.05 Å outwards.", "At a charge of +2, DD-RSH-CAM leaves a force of 0.9 eV/Å, net of any in the perfect cell, on an atom, so that state might gain up to some tenths of an eV by relaxing.", "No run was made at a negative charge, since the search stops where PBEsol shows no level of the defect's own for more electrons, so such a state isn't ruled out."]}, "run_times": {"this_property": ["Our DFT code, r²SCAN DFPT permittivity and Born charges with their ground state (6 atoms, 96 k-points, 384-point k-mesh for the field's response in a reduced basis, 864-point k-mesh for the sum of the electric susceptibility): 85 s on 4 vCPUs (AMD EPYC).", "Our DFT code, RPA@r²SCAN dielectric matrix at one q-point with its ground state (6 atoms, 4 k-points, 1,003 empty bands, 150 eV screening cutoff): 9 s on 16 vCPUs (AMD EPYC).", "Our DFT code, DD-RSH-CAM single point (6 atoms, 75 k-points): 12 s on 16 vCPUs (AMD EPYC).", "Our DFT code, DD-RSH-CAM's screened stand-in single point with band energies (6 atoms, 75 k-points, bands at 5 k-points): 58 s on 16 vCPUs (Intel Xeon).", "Our DFT code, r²SCAN single point (6 atoms, 96 k-points): 6 s on 4 vCPUs (AMD EPYC).", "Our DFT code, HSE06 single point with band energies (6 atoms, 75 k-points, bands at 5 k-points): 35 s on 16 vCPUs (AMD EPYC).", "Our DFT code, r²SCAN single point with band energies (6 atoms, 245 k-points, bands at 4 k-points): 8 s on 4 vCPUs (AMD EPYC).", "Our DFT code, r²SCAN DFPT Γ-point phonons, permittivity and Born charges with their ground state (6 atoms, 96 k-points, 384-point k-mesh for the field's response in a reduced basis, 864-point k-mesh for the sum of the electric susceptibility): 1.7 min on 4 vCPUs (Intel Xeon 6975P-C).", "pydefect, finite-size charge corrections, 8 runs: 2 to 3 s each on 4 vCPUs, summing to 17 s.", "Its runs, timed or not, include those on the perfect crystal, and the semilocal search for the defect's structures."]}}